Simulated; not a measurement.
{"formula": "V2O3", "space_group": "Iba2", "property": "lattice thermal conductivity", "of": {"temperature_K": 600}, "method": {"name": "the phonons' Boltzmann equation with three-phonon, four-phonon and isotope scattering but none by spins, and wave-like tunnelling between branches, on forces from r²SCAN+U", "program": "The DFT code, phono3py 4.13 and FourPhonon 1.3, with our own scripts for the force constants", "known_error": "Our test against measurement left out runs that failed such a check."}, "notes": ["The forces are those of the antiferromagnetic state that was calculated, at 0 K. Heat that the spins carry is left out, and so is their scattering of phonons. That scattering would lower the lattice's part, above all where the spins are disordered. In our test at 300 K, MnF₂, MnO and MnTe, and NiO and Fe₂O₃ with a U, came out at 0.7 to 1.4 times their measured conductivities, but Cr₂O₃ at 3.4 times.", "An element's sites are numbered in the order in which the structure lists them.", "Wavevectors q are in the reciprocal axes of the conventional cell.", "The remaining notes are on the crystal's structure and ground state.", "The crystal's structure is within 0.1 Å of space group Ibca.", "In our tests on oxides, the gap in r²SCAN with a U missed measured ones by 0.5 eV on average, and was about as often too wide as too narrow.", "r²SCAN+U can choose the wrong magnetic order, or give one to a crystal that really has none.", "With a U, an order of the d orbitals can distort a crystal far more than it really does."], "caution": "Some of these results are doubtful; see the notes after them.", "structure": {"cell": {"a": 9.404, "b": 9.488, "c": 9.328}, "sites": [["V", "4a", 0, 0, 0], ["V", "4b", 0, 0.5, 0.0611], ["V", "8c", 0.0017, 0.2492, 0.2802], ["V", "8c", 0.2168, 0.2499, 0.0297], ["V", "8c", 0.2489, 0.4688, 0.7807], ["O", "8c", 0.0931, 0.3915, 0.9057], ["O", "8c", 0.0944, 0.1076, 0.154], ["O", "8c", 0.1318, 0.3501, 0.6345], ["O", "8c", 0.1328, 0.1482, 0.4271], ["O", "8c", 0.1401, 0.1211, 0.8761], ["O", "8c", 0.1408, 0.3791, 0.1835]], "relaxed_in": "r²SCAN+U (U = 1 eV on V)", "starting_structure": "a calculated one from the Materials Project"}, "values": {"conductivity_W_per_m_K": null}, "ground_state": {"method": "r²SCAN+U", "program": "dft", "energy_above_hull_meV_per_atom": 0, "magnetic_order": "antiferromagnetic", "kind_of_order_is_decided_in_this_method": false}, "notes_on_the_results": {"notes": ["The conductivity isn't settled, since the fitted force constants miss the cubic forces by 26.6%, where the limit is 25%. That is a failure of the fit, which in a magnet or a metal can come of the electrons changing their state as the atoms move.", "The solution itself came to 6.42 W/(m K), as a mean over directions. That and the figures below may be far off, and count as no values. The force constants were fitted to the forces in 70 randomly displaced supercells, with Born charges found by perturbation theory with PBEsol+U, on the crystal as relaxed in that, with a U of 2.4 eV on V.", "By direction, the solution came to 6.27 W/(m K) along a, 6.61 along b and 6.39 along c.", "The heat capacity is 3.68 MJ/(m³ K). In displacements as large as classical thermal motion's, the cubic forces are 22% of the harmonic ones. The strongest bonds set that figure, which says little of a loosely held atom. Over all the modes, most of which carry little heat, the phonons' widths are on average 2.4% of their frequencies. Four-phonon collisions make 5% of the scattering of those that carry the heat.", "Half of the heat is carried by phonons below 82 cm⁻¹, and nine tenths below 225, in a spectrum that reaches 684. Half is carried by free paths of over 28 nm, in modes that hold 0.46% of the heat capacity. Half is carried by phonons that are faster than 4.0 km/s, and half by those that live longer than 6.1 ps. These medians follow whichever modes still carry the heat, so more scattering can raise them.", "By frequency, in steps of 50 cm⁻¹ from zero, the shares of the heat are 18, 46, 19, 6, 4 and 4%, with 4% above 300. By branch, counted from the lowest at each wavevector, the first 6 carry 23, 19, 32, 3, 3 and 1%, and the other 114 together 19%.", "These are the 8 modes with the largest shares of the heat on this mesh of 250 wavevectors, each with its number of equivalent wavevectors, its frequency, speed and lifetime, and their joint share: branch 3 at q = (0, 1/5, 0), ×2, 57 cm⁻¹, 8.1 km/s, 24 ps, 4.4%; branch 3 at q = (1/5, 0, 0), ×2, 58 cm⁻¹, 8.1 km/s, 23 ps, 4.3%; branch 3 at q = (0, 0, 1/5), ×2, 57 cm⁻¹, 7.9 km/s, 21 ps, 3.9%; branch 3 at q = (1/5, 1/5, 1/5), ×8, 100 cm⁻¹, 7.8 km/s, 5.0 ps, 2.7%; branch 3 at q = (1/5, 1/5, 0), ×4, 82 cm⁻¹, 7.9 km/s, 8.6 ps, 2.6%; branch 3 at q = (0, 1/5, 1/5), ×4, 82 cm⁻¹, 7.9 km/s, 8.1 ps, 2.5%; branch 3 at q = (1/5, 0, 1/5), ×4, 81 cm⁻¹, 7.8 km/s, 7.6 ps, 2.3%; branch 1 at q = (1/5, 0, 1/5), ×4, 40 cm⁻¹, 3.9 km/s, 28 ps, 2.1%. The modes nearest Γ also stand for the longer waves that the mesh misses, so their shares, and those of the lowest frequencies, depend on the mesh.", "It would be 4% higher without four-phonon scattering, the same with one isotope of each element, and the same by relaxation times, which treat every collision as resisting the flow. Tunnelling between modes gives 20% of it, or 1.3 W/(m K), which is left out of the shares of the heat above. Our own correction for the longest sound waves, which phono3py's mesh samples poorly, gives 13% of the conductivity. In grains of 100 nm, whose walls scatter every phonon, it is 4.84 W/(m K), or 75% as much. That includes 1.3 W/(m K) of tunnelling, which was calculated again with the walls' scattering added to the modes' widths. Of the heat in those grains, tunnelling aside, half is carried below 99 cm⁻¹ and nine tenths below 264, and the lowest three branches carry 64%. With tunnelling, the conductivity within such a grain is 4.73 W/(m K) along a, 4.94 along b and 4.86 along c. Tunnelling isn't calculated again for the mean values without four-phonon scattering and with one isotope of each element, but is held at 1.3 W/(m K).", "By the fitted force constants, the lowest optical mode at Γ is 152 cm⁻¹, with 80% of its kinetic energy on V (40% on V5 and 36% on V3) and 20% on O; and the lowest mode of the waves that double the cell, at q = (1/2, 1/2, 0), is 95 cm⁻¹, with 71% of its kinetic energy on V (19% on V3 and 17% on V4) and 29% on O. A mode can be low because its atoms are heavy, so these shares needn't show which atom is held most loosely.", "A separate calculation of its harmonic spectrum, by frozen waves, found no imaginary mode at its own wavevectors.", "The remaining notes are on the crystal's structure and ground state.", "The crystal's relaxation began in space group Ia-3 with 40 atoms in the primitive cell, and didn't keep that symmetry.", "The magnetic order is undecided, since the lowest states are too close to rank with confidence."]}, "run_times": {"this_property": ["Drawing of randomly displaced supercells: 5 s on 4 vCPUs (AMD EPYC).", "r²SCAN+U single point, 72 runs (spin-polarised): from 96 s (120 atoms, 4 k-points) to 31 min (120 atoms, 18 k-points) on 16 vCPUs (AMD EPYC), summing to 11 h.", "r²SCAN+U single point, 2 runs (200 atoms, 12 k-points, spin-polarised): 17 to 31 min each on 32 vCPUs (AMD EPYC).", "PBEsol+U single point, 4 runs (40 atoms, spin-polarised): from 19 s (3×3×3 k-mesh) to 97 s (128 k-points) on 16 vCPUs (AMD EPYC), summing to 3.6 min.", "PBEsol+U search for the lowest filling of the orbitals (40 atoms, 2×2×2 k-mesh, spin-polarised, light settings): 2.2 min on 16 vCPUs (AMD EPYC).", "PBEsol+U relaxation (40 atoms, 45 k-points, spin-polarised, 6 steps): 71 s on 16 vCPUs (AMD EPYC).", "PBEsol+U single point with band energies, 2 runs (40 atoms, 96 k-points, spin-polarised): 64 s (bands at 25 k-points) and 2.5 min (bands at 80 k-points) on 16 vCPUs (AMD EPYC).", "PBEsol+U DFPT permittivity and Born charges with their ground state (40 atoms, 4×4×4 k-mesh, 4×4×4 k-mesh for the field's response in a reduced basis, spin-polarised): 14 min on 32 vCPUs (AMD EPYC).", "phono3py and FourPhonon, phonon Boltzmann transport with three-phonon scattering and randomly sampled four-phonon processes, after a fit of force constants to given forces (40 atoms, 250 three-phonon q-points): 21 min on 16 vCPUs (AMD EPYC).", "Together these used 212 vCPU-hours."]}}